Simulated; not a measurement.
{"formula": "Ag2Se", "space_group": "Pnma", "property": "Bader charges", "method": {"name": "r²SCAN, with Bader's analysis of the density", "program": "our DFT code", "known_error": "In our tests on over 100 crystals, our DFT code's and VASP's mean charges of an element differed by 0.01 e in the median, and by about 0.3 e at most, in perchlorates, where our DFT code's match a calculation with all the electrons."}, "notes": ["A Bader charge is not an oxidation state: in a salt it's usually smaller, and in an alloy it also counts how the atoms share the space.", "Our own script averages the atoms' charges, and gives any maximum of the density on a bond between two like atoms of a non-metal or metalloid to those atoms.", "The remaining notes are on the crystal's structure and ground state.", "r²SCAN puts Cu's and Ag's filled d levels too high, so such a compound's gap is typically 0.6 to 1.1 eV too narrow, and can close."], "values": {"mean_charges_e": {"Ag": 0.3, "Se": -0.6}, "mean_basin_volumes_Å3": {"Ag": 18.6, "Se": 24.0}}, "structure": {"cell": {"a": 7.163, "b": 4.887, "c": 6.993}, "sites": [["Ag", "4c", 0.0763, 0.25, 0.2012], ["Ag", "4c", 0.3899, 0.25, 0.9292], ["Se", "4c", 0.2823, 0.25, 0.5307]], "relaxed_in": "r²SCAN", "starting_structure": "a calculated one from the Open Quantum Materials Database"}, "ground_state": {"method": "r²SCAN", "program": "our DFT code", "energy_above_hull_meV_per_atom": 9, "magnetic_order": "none"}, "notes_on_the_results": {"notes": ["The remaining notes are on the crystal's structure and ground state.", "The crystal lies 9 meV per atom above another structure of this formula, a measured one (COD 2230972) in space group P2_12_12_1."]}, "run_times": {"this_property": ["Our DFT code, r²SCAN single point with Bader charges (12 atoms, 160 k-points): 37 s on 4 vCPUs (Intel Xeon)."]}}